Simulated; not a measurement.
{"formula": "Cs2LiBaBr5", "space_group": "Cmc2_1", "property": "effective masses", "method": {"name": "r²SCAN+rVV10 without spin–orbit coupling or phonons, as the bare bands' conductivity masses, averaged over each edge's carriers at 300 K", "program": "The DFT code and BoltzTraP2 26.3.1", "known_error": "We have no test on bands as narrow as its holes', whose masses depend strongly on the functional, and whose real carriers often hop as small polarons, while in our tests the electrons' masses of 12 semiconductors were 8% off HSE06's."}, "notes": ["A carrier's mass is the harmonic mean over directions.", "The distance to the next band is the least at one k-point, among the states within 0.1 eV of the edge.", "Coordinates of k are in the reciprocal axes of the conventional cell.", "The remaining notes are on the crystal's structure and ground state.", "The gap of a halide in r²SCAN+rVV10 is typically 25 to 35% too narrow, by our tests."], "structure": {"cell": {"a": 4.785, "b": 19.717, "c": 14.565}, "sites": [["Cs", "4a", 0, 0.1056, 0], ["Cs", "4a", 0, 0.1332, 0.3481], ["Li", "4a", 0, 0.4622, 0.2728], ["Ba", "4a", 0, 0.1862, 0.656], ["Br", "4a", 0, 0.0257, 0.6977], ["Br", "4a", 0, 0.2923, 0.0127], ["Br", "4a", 0, 0.3279, 0.3063], ["Br", "4a", 0, 0.3444, 0.6722], ["Br", "4a", 0, 0.4859, 0.925]], "relaxed_in": "r²SCAN+rVV10", "starting_structure": "a calculated one from the Alexandria database"}, "values": {"electron_mass_mₑ": 0.88, "electron_masses_by_direction_mₑ": {"along a": 0.51, "along c": 0.78, "along b": 5.5}, "electron_density_of_states_mass_mₑ": 1.1, "effective_density_of_conduction_states_at_300_K_per_cm3": 2.9e+19, "conduction_bottom_at": "zone-boundary point k = (0, 1, 0)", "distance_to_the_next_conduction_band_eV": 0.09, "hole_mass_mₑ": 13, "hole_masses_by_direction_mₑ": {"along a": 8.8, "along c": 12, "along b": 24}, "hole_density_of_states_mass_mₑ": 14, "effective_density_of_valence_states_at_300_K_per_cm3": 1.3e+21, "valence_top_at": "Γ", "distance_to_the_next_valence_band_eV": 0.0}, "ground_state": {"method": "r²SCAN+rVV10", "program": "dft", "energy_above_hull_meV_per_atom": 47, "magnetic_order": "none"}, "notes_on_the_results": {"notes": ["The valence band comes within 0.02 eV of its top at the zone-boundary point k = (0, 1, 0) too.", "Two bands meet at the valence top, to within 5 meV."]}, "run_times": {"this_property": ["r²SCAN+rVV10 single point with band energies, 6 runs (18 atoms, 20 k-points): from 11 s (bands at 9 k-points) to 2.5 min (bands at 115 k-points) on 16 vCPUs (Intel Xeon), summing to 8.3 min.", "BoltzTraP2, band interpolation and Boltzmann transport (18 atoms, 15 bands, 337 irreducible k-points): 14 s on 4 vCPUs (AMD EPYC).", "Together these used 2.2 vCPU-hours."]}}